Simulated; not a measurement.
{"formula": "VP2O7", "space_group": "C2/c", "property": "phonon spectrum", "method": {"name": "harmonic phonons by finite displacements in r²SCAN+U", "program": "The DFT code for the forces and phonopy 4.13 for the interpolation, with our own scripts for the force constants and sums", "known_error": "In our tests of r²SCAN on magnetic insulators, mostly with a U, the highest optical frequency at Γ, without any longitudinal shift, was typically 1% from the measured one and at worst 35% (17 crystals), and the entropy, which lacks the spins' part, up to 22% too low (4)."}, "notes": ["The force constants are from frozen waves at 6 distinct wavevectors, on a superlattice that is at least 8 Å across.", "The LO–TO splitting is from Born charges and ε∞ found by perturbation theory with PBEsol+U, on the crystal as relaxed in PBEsol+U, with a U of 2.4 eV on V, so the longitudinal modes and the highest frequency are less sure than the rest.", "The optical frequencies at Γ are without the shift of the longitudinal modes.", "On a superlattice under 10 Å across the displacements may be off by 5% or more, since it has few of the long waves on which they rest.", "The sums over the modes are given whether or not the crystal survives to each temperature, and leave out anharmonicity, thermal expansion and the spins' part.", "An instability between the calculated wavevectors could be missed, as could a weak one to a uniform strain.", "The Debye temperature is that of a Debye spectrum with the same mean frequency, and can lie far from the usual one, which rests on the sound waves.", "The dispersion's lines are in the reciprocal axes of the conventional cell, and run from Γ up to the wave that doubles the primitive cell. A point with * is interpolated, which is least sure for the lowest branches, and can make a real mode imaginary. At ζ = 0 the longitudinal modes have their shift for that direction. On a superlattice under 10 Å across, a low mode with * can be off by half or more, as one was in our test of HfVGe.", "Wavevectors q are in the reciprocal axes of the conventional cell.", "The remaining notes are on the crystal's structure and ground state.", "A real form can lie above another if it is made at high pressure or temperature. DFT can also misrank two forms, as r²SCAN puts rutile above anatase, and hcp Co above bcc.", "r²SCAN+U can choose the wrong magnetic order, or give one to a crystal that really has none.", "A U can give moments to a compound with one d electron that really has none, as it does the metal SrVO₃, and VO₂, whose ions really pair."], "caution": "The crystal's structure or ground state is in some doubt; see the notes after the results.", "values": {"has_imaginary_modes": false, "highest_frequency_cm-1": 1365, "optical_frequencies_at_gamma_cm-1": [91, 98, 131, 139, 181, 188, 191, 195, 215, 215, 224, 224, 245, 257, 262, 267, 280, 286, 297, 315, 330, 332, 344, 358, 381, 390, 398, 429, 452, 458, 459, 494, 501, 541, 542, 558, 577, 620, 629, 679, 691, 816, 836, 911, 911, 970, 970, 1039, 1050, 1100, 1103, 1202, 1207, 1241, 1248, 1258, 1331], "highest_longitudinal_frequency_at_gamma_cm-1": 1356, "frequencies_at_zone_boundary_cm-1": {"q = (0, 0, 1/2)": [67, 67, 79, 79, 146, 146, 161, 161, 183, 183, 205, 205, 210, 210, 232, 232, 259, 259, 273, 273, 285, 285, 330, 330, 344, 344, 367, 367, 388, 388, 449, 449, 458, 458, 518, 518, 558, 558, 564, 564, 625, 625, 686, 686, 828, 828, 911, 911, 970, 970, 1058, 1058, 1122, 1122, 1204, 1204, 1252, 1252, 1327, 1327], "q = (1, 0, 1/2)": [69, 69, 79, 79, 118, 118, 160, 160, 171, 171, 204, 204, 221, 221, 226, 226, 261, 261, 269, 269, 291, 291, 325, 325, 349, 349, 385, 385, 407, 407, 450, 450, 456, 456, 504, 504, 545, 545, 564, 564, 616, 616, 691, 691, 830, 830, 911, 911, 971, 971, 1053, 1053, 1109, 1109, 1210, 1210, 1241, 1241, 1343, 1343], "q = (1, 0, 0)": [70, 82, 101, 134, 146, 148, 148, 168, 176, 178, 179, 204, 210, 214, 218, 223, 258, 261, 264, 265, 284, 312, 313, 314, 343, 346, 364, 371, 419, 422, 439, 458, 459, 475, 518, 518, 539, 563, 563, 565, 609, 612, 687, 700, 815, 836, 911, 911, 970, 972, 1032, 1073, 1105, 1199, 1203, 1210, 1241, 1250, 1263, 1365], "q = (1/2, 1/2, 0)": [80, 98, 101, 110, 110, 141, 146, 158, 172, 177, 190, 196, 208, 223, 242, 253, 264, 266, 280, 299, 306, 317, 329, 334, 344, 345, 351, 361, 377, 395, 427, 436, 459, 459, 469, 480, 489, 503, 615, 619, 629, 634, 749, 751, 762, 763, 984, 990, 993, 994, 1037, 1073, 1148, 1152, 1154, 1181, 1242, 1242, 1248, 1321], "q = (1/2, 1/2, 1/2)": [85, 97, 97, 114, 132, 137, 138, 156, 161, 178, 191, 199, 214, 222, 229, 256, 260, 267, 278, 304, 310, 320, 325, 335, 336, 354, 360, 360, 382, 383, 430, 432, 457, 462, 465, 475, 495, 505, 620, 621, 627, 630, 749, 754, 760, 762, 986, 989, 990, 994, 1052, 1054, 1150, 1154, 1159, 1162, 1242, 1246, 1287, 1293]}, "dispersion_cm-1": {"(ζ, 0, 0)": {"ζ = 0": [0, 0, 0, 91, 98, 131, 139, 181, 189, 191, 195, 215, 215, 224, 224, 245, 258, 262, 267, 280, 288, 297, 315, 330, 337, 344, 359, 381, 398, 406, 452, 458, 459, 487, 494, 501, 541, 542, 562, 577, 626, 629, 679, 691, 816, 836, 911, 911, 970, 970, 1050, 1071, 1100, 1202, 1203, 1207, 1248, 1258, 1263, 1331], "ζ = 1/2*": [50, 55, 81, 110, 121, 138, 141, 170, 182, 193, 198, 201, 210, 219, 225, 232, 259, 261, 264, 272, 283, 306, 316, 330, 344, 349, 358, 361, 399, 428, 446, 454, 459, 478, 509, 513, 544, 550, 562, 567, 621, 622, 688, 688, 816, 836, 911, 911, 970, 971, 1042, 1072, 1102, 1201, 1204, 1208, 1248, 1250, 1262, 1350], "ζ = 1": [70, 82, 101, 134, 146, 148, 148, 168, 176, 178, 179, 204, 210, 214, 218, 223, 258, 261, 264, 265, 284, 312, 313, 314, 343, 346, 364, 371, 419, 422, 439, 458, 459, 475, 518, 518, 539, 563, 563, 565, 609, 612, 687, 700, 815, 836, 911, 911, 970, 972, 1032, 1073, 1105, 1199, 1203, 1210, 1241, 1250, 1263, 1365]}, "(0, ζ, 0)": {"ζ = 0": [0, 0, 0, 91, 98, 131, 139, 181, 188, 191, 195, 215, 215, 224, 224, 246, 257, 262, 267, 282, 286, 297, 315, 330, 332, 344, 358, 381, 390, 398, 429, 452, 458, 494, 500, 521, 542, 546, 558, 577, 620, 629, 680, 691, 816, 836, 911, 939, 970, 1039, 1050, 1062, 1100, 1103, 1202, 1207, 1241, 1248, 1258, 1353], "ζ = 1/2*": [75, 84, 104, 112, 120, 148, 150, 162, 166, 181, 186, 194, 210, 213, 242, 254, 261, 272, 291, 292, 299, 316, 322, 337, 346, 351, 355, 360, 378, 396, 425, 433, 457, 461, 464, 481, 489, 509, 611, 621, 632, 633, 749, 751, 761, 764, 983, 990, 993, 995, 1037, 1073, 1149, 1152, 1153, 1182, 1241, 1242, 1249, 1320], "ζ = 1": [70, 82, 101, 134, 146, 148, 148, 168, 176, 178, 179, 204, 210, 214, 218, 223, 258, 261, 264, 265, 284, 312, 313, 314, 343, 346, 364, 371, 419, 422, 439, 458, 459, 475, 518, 518, 539, 563, 563, 565, 609, 612, 687, 700, 815, 836, 911, 911, 970, 972, 1032, 1073, 1105, 1199, 1203, 1210, 1241, 1250, 1263, 1365]}, "(0, 0, ζ)": {"ζ = 0": [0, 0, 0, 91, 98, 131, 139, 181, 188, 191, 195, 215, 215, 224, 224, 245, 257, 262, 267, 280, 289, 297, 315, 330, 338, 344, 374, 381, 396, 398, 452, 458, 459, 469, 494, 501, 541, 542, 562, 577, 629, 634, 679, 691, 819, 836, 911, 911, 970, 970, 1050, 1062, 1100, 1140, 1202, 1207, 1248, 1258, 1317, 1331], "ζ = 1/4*": [38, 40, 62, 101, 112, 141, 143, 177, 187, 190, 195, 202, 218, 223, 225, 241, 257, 261, 270, 277, 284, 293, 320, 332, 338, 352, 365, 376, 391, 395, 451, 454, 454, 460, 508, 516, 546, 547, 563, 574, 627, 629, 681, 690, 822, 834, 911, 911, 970, 970, 1054, 1061, 1107, 1135, 1202, 1206, 1249, 1257, 1321, 1330], "ζ = 1/2": [67, 67, 79, 79, 146, 146, 161, 161, 183, 183, 205, 205, 210, 210, 232, 232, 259, 259, 273, 273, 285, 285, 330, 330, 344, 344, 367, 367, 388, 388, 449, 449, 458, 458, 518, 518, 558, 558, 564, 564, 625, 625, 686, 686, 828, 828, 911, 911, 970, 970, 1058, 1058, 1122, 1122, 1204, 1204, 1252, 1252, 1327, 1327]}}, "density_of_states": {"bin_width_cm-1": 100, "percent_of_modes": [5, 14, 15, 15, 10, 6, 6, 3, 2, 5, 5, 6, 6, 2]}, "mean_frequency_cm-1": 536, "mean_frequency_by_element_cm-1": {"V": 345, "P": 649, "O": 530}, "debye_temperature_of_the_mean_frequency_K": 1027, "widest_gap_cm-1": 75, "branch_groups": [{"branches": 42, "range_cm-1": [0, 645], "kinetic_energy_percent": {"O": 71, "P": 16, "V": 13}}, {"branches": 4, "range_cm-1": [679, 836], "kinetic_energy_percent": {"P": 53, "O": 47}}, {"branches": 6, "range_cm-1": [911, 1074], "kinetic_energy_percent": {"O": 79, "P": 13}}, {"branches": 4, "range_cm-1": [1100, 1224], "kinetic_energy_percent": {"O": 78, "P": 22}}, {"branches": 4, "range_cm-1": [1240, 1365], "kinetic_energy_percent": {"O": 60, "P": 40}}], "zero_point_energy_meV_per_atom": 99.6, "vibrational_free_energy_meV_per_atom": {"50 K": 99, "100 K": 98, "200 K": 92, "298 K": 79, "600 K": 11, "1000 K": -129}, "vibrational_entropy_J_per_K_mol_atoms": {"50 K": 0.9, "100 K": 3.4, "200 K": 9.4, "298 K": 14.9, "600 K": 27.8, "1000 K": 39.1}, "isochoric_heat_capacity_J_per_K_mol_atoms": {"50 K": 1.9, "100 K": 5.8, "200 K": 11.8, "298 K": 15.5, "600 K": 21.0, "1000 K": 23.3}, "isochoric_specific_heat_at_298_K_J_per_g_K": 0.689, "mean_on_site_force_constant_N_per_m": {"V": 543, "P": 1041, "O": 394}, "rms_displacement_along_one_axis_at_298_K_Å": {"V": 0.08, "P": 0.079, "O": 0.102}, "rms_displacement_along_one_axis_at_0_K_Å": {"V": 0.04, "P": 0.041, "O": 0.059}, "rms_displacement_by_axis_at_298_K_Å": {"V": {"a": 0.075, "b": 0.093, "c": 0.074}, "P": {"a": 0.076, "b": 0.087, "c": 0.078}, "O": {"a": 0.098, "b": 0.109, "c": 0.099}}}, "structure": {"cell": {"a": 15.099, "b": 4.168, "c": 9.561, "beta": 126.42}, "sites": [["V", "4e", 0, 0.2549, 0.25], ["P", "8f", 0.1707, 0.0047, 0.1514], ["O", "4e", 0, 0.6366, 0.25], ["O", "8f", 0.0884, 0.1685, 0.1635], ["O", "8f", 0.1339, 0.1552, 0.4857], ["O", "8f", 0.2362, 0.2463, 0.8073]], "relaxed_in": "r²SCAN+U (U = 1 eV on V)", "starting_structure": "a measured one from the Crystallography Open Database"}, "ground_state": {"method": "r²SCAN+U", "program": "dft", "energy_above_hull_meV_per_atom": 20, "magnetic_order": "antiferromagnetic", "kind_of_order_is_decided_in_this_method": false}, "notes_on_the_results": {"notes": ["The zone's boundary is listed only where a wave doubles the cell. The softest mode there has 54% of its kinetic energy on O, 31% on P and 15% on V. O moves furthest.", "The forces are those of its calculated antiferromagnetic order at 0 K.", "The remaining notes are on the crystal's structure and ground state.", "The crystal lies 20 meV per atom above another structure of this formula, one from Alexandria in space group P-1.", "The magnetic order is undecided, since the lowest states are too close to rank with confidence.", "The gap depends on the order: in r²SCAN+U and on the same k-points, another state, with a net moment of 1.0 μB per formula unit, has a gap that is 0.15 eV narrower."]}, "run_times": {"this_property": ["r²SCAN+U single point, 142 runs (spin-polarised): from 18 s (20 atoms, 80 k-points) to 73 s (40 atoms, 40 k-points) on 16 vCPUs (AMD EPYC), summing to 1.7 h.", "PBEsol+U single point, 4 runs (20 atoms, spin-polarised): from 12 s (24 k-points, light settings) to 20 s (40 k-points) on 4 vCPUs (AMD EPYC), summing to 61 s.", "PBEsol+U single point (20 atoms, 160 k-points, spin-polarised): 26 s on 16 vCPUs (AMD EPYC).", "PBEsol+U search for the lowest filling of the orbitals, 2 runs (20 atoms, 16 k-points, spin-polarised, light settings): 11 s each on 4 vCPUs (AMD EPYC).", "PBEsol+U relaxation (20 atoms, 40 k-points, spin-polarised, 7 steps): 16 s on 16 vCPUs (AMD EPYC).", "PBEsol+U single point with band energies, 3 runs (20 atoms, 160 k-points, spin-polarised): from 27 s (bands at 34 k-points) to 33 s (bands at 90 k-points) on 16 vCPUs (AMD EPYC), summing to 89 s.", "PBEsol+U DFPT permittivity and Born charges with their ground state (20 atoms, 81 k-points, 160-point k-mesh for the field's response in a reduced basis, spin-polarised): 4.4 min on 16 vCPUs (AMD EPYC).", "phonopy, phonon spectrum and thermal properties from given force constants (20 atoms): 8 s on 4 vCPUs (AMD EPYC).", "phonopy, phonon density of states from given force constants (20 atoms): 4 s on 4 vCPUs (AMD EPYC).", "phonopy, phonon dispersion from given force constants (20 atoms): 2 s on 4 vCPUs (Intel Xeon).", "Together these used 29 vCPU-hours."]}}